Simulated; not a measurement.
{"formula": "SrMnIrGe2", "space_group": "I-4m2", "property": "orbital make-up of the electronic states", "method": {"name": "r²SCAN, with Löwdin's projections of the states", "program": "our DFT code", "known_error": "In our tests on 61 crystals, our DFT code and VASP agreed within 0.05 eV on a centre and 1 point on a share nine times in ten, but another choice of orbitals often changes a share by 10 to 60% of itself, and typically moves a centre by 0.1 eV, or by 0.3 for an early metal's d and 0.7 for a metal's p."}, "notes": ["Our DFT code projects the states on free atoms' orbitals, made orthogonal by Löwdin's method, and our own script averages over energy, so counts and shares are approximate.", "A shell's centre is the mean energy of the middle 80% of its filled states, over all its element's atoms, and its marks are the means around their 10% and 90% points. Its count includes its share of the bonds, so a formally empty shell has one too.", "Energies are from the Fermi level, and states are counted down to −12 eV, or −17 for Ge 4s and Ge 4p. A shell may have gaps between its marks, so its centre is a mean and needn't be a level. Weight in a distant band can pull a mark far out, and the centre too.", "Densities of states are of both spins, and are converged to about 5%, except beside narrow peaks and in dips. Those at the Fermi level are averaged over about 0.1 eV, so beside a steep edge they take in its tail.", "The rest of the states lies in shells that aren't named, such as most elements' outer s, or in no orbital, as between the atoms. Most metals' empty p shells aren't projected on, so their neighbours' counts and shares take in part of that weight.", "The empty d shell of Sr is projected on for the shares, and not for the counts.", "The d shell of Sr is wide enough to take in part of the neighbours' states, so its weight at the Fermi level can be too high.", "These states are calculated without spin–orbit coupling, which would split Ir 5d.", "The remaining notes are on the crystal's structure and ground state.", "r²SCAN can give a metal moments that are too large, or that the real one lacks, and can choose the wrong order."], "caution": "The crystal's structure or ground state is in some doubt; see the notes after the results.", "values": {"filled_shells": {"Mn 3d": {"electrons_per_atom": 5.7, "centre_eV": -2.98, "lower_mark_eV": -4.6, "upper_mark_eV": -1.1}, "Ir 5d": {"electrons_per_atom": 8.2, "centre_eV": -3.03, "lower_mark_eV": -5.0, "upper_mark_eV": -1.1}, "Ge 4s": {"electrons_per_atom": 1.5, "centre_eV": -9.11, "lower_mark_eV": -10.5, "upper_mark_eV": -3.8}, "Ge 4p": {"electrons_per_atom": 3.3, "centre_eV": -3.31, "lower_mark_eV": -5.6, "upper_mark_eV": -0.9}}, "states_at_the_fermi_level_per_eV_per_atom": 0.36, "mean_states_per_eV_per_atom_in_ranges_from_the_fermi_level": {"−1.5 to 0 eV": 0.52, "−0.3 to 0 eV": 0.32, "0 to 0.3 eV": 0.4, "0 to 1.5 eV": 0.53}, "shares_at_the_fermi_level_percent": {"Ir 5d": 26, "Ge 4p": 26, "Mn 3d": 24, "Sr 4d": 14, "Ge 4s": 3, "the rest": 8}, "states_at_the_fermi_level_per_eV_per_atom_of_its_element": {"Sr 4d": 0.25, "Mn 3d": 0.43, "Ir 5d": 0.46, "Ge 4s": 0.022, "Ge 4p": 0.23}}, "structure": {"cell": {"a": 4.138, "c": 11.2}, "sites": [["Sr", "2a", 0, 0, 0], ["Mn", "2c", 0, 0.5, 0.25], ["Ir", "2d", 0, 0.5, 0.75], ["Ge", "4e", 0, 0, 0.3742]], "relaxed_in": "r²SCAN", "starting_structure": "a calculated one from the Alexandria database"}, "ground_state": {"method": "r²SCAN", "program": "our DFT code", "energy_above_hull_meV_per_atom": 26, "magnetic_order": "antiferromagnetic"}, "notes_on_the_results": {"notes": ["Within 1.5 eV of the Fermi level the density of states, per eV and atom and averaged over about 0.1 eV, is highest (0.78) at the upper end of that range. Within 1.5 eV of the Fermi level it is lowest (0.30) at −0.15 eV.", "The remaining notes are on the crystal's structure and ground state.", "In its magnetic order, a distortion shifts atoms by up to 0.03 Å, which is averaged out in the structure that is given."]}, "run_times": {"this_property": ["Our DFT code, r²SCAN single point with density of states, 2 runs (20 atoms, 9×9×9 k-mesh, 16×16×16 k-mesh for the density of states, spin-polarised): 22 to 24 min each on 16 vCPUs (AMD EPYC).", "Of these, the runs added for the analysis of the shells (methods run: r²SCAN) used 6.4 vCPU-hours.", "Of these, the runs added for the analysis of the Fermi level (methods run: r²SCAN) used 6.0 vCPU-hours.", "A calculation may also rest on runs that weren't added for it."]}}